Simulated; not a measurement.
{"formula": "RaMn(PO4)2", "space_group": "C2/m", "property": "magnetic ground state among collinear orders", "method": {"name": "r²SCAN+U (U = 1.7 eV on Mn)", "program": "dft", "known_error": "On oxides and halides with a U in our tests, it told rightly whether a magnet has a net moment or is an antiferromagnet in 158 of 184, missed measured ordered moments by 0.3 μB on average, and gave an order to 10 of 11 that really have none."}, "notes": ["The moments are spins alone, and a site's is that within a sphere whose radius is about 0.4 of its atom's shortest bond.", "The values with spin–orbit coupling rest on a further run, with no atom moved and the spins started along c. All the others leave it out.", "Nearly all the compounds of Ra from which the hull is built are copies of like elements' compounds, so a missing competing phase is likelier than usual.", "In our tests on oxides, the gap in r²SCAN with a U missed measured ones by 0.5 eV on average, and was about as often too wide as too narrow."], "caution": "Some of these results are doubtful; see the notes after them.", "structure": {"cell": {"a": 8.04, "b": 5.138, "c": 7.878, "beta": 95.29}, "sites": [["Ra", "2a", 0, 0, 0], ["Mn", "2c", 0, 0, 0.5], ["P", "4i", 0.3705, 0, 0.6902], ["O", "4i", 0.2301, 0, 0.5466], ["O", "4i", 0.3201, 0, 0.8711], ["O", "8j", 0.0178, 0.2553, 0.3278]], "relaxed_in": "r²SCAN+U (U = 1.7 eV on Mn)", "starting_structure": "a guess, made by putting other elements into another crystal's structure, with its cell estimated from like compounds, by learned potentials and a fit to DFT's volumes"}, "values": {"magnetic_order": "antiferromagnetic", "kind_of_order_is_decided_in_this_method": true, "net_moment_μB_per_formula_unit": 0.0, "site_moments_μB": {"Mn": [2.55, -2.55]}, "with_spin_orbit": {"sizes_of_spin_moments_μB": {"Mn": 2.55}}, "without_it_on_the_same_k_points": {"sizes_of_spin_moments_μB": {"Mn": 2.55}}, "list_of_orders": [{"order": "the ground state's order (spins opposed in half of the Mn–Mn pairs at 4.77 Å and all at 7.88 Å)", "energy_meV_per_magnetic_atom": -5.4}, {"order": "spins opposed in half of the Mn–Mn pairs at 4.77 Å and none at 7.88 Å", "energy_meV_per_magnetic_atom": -5.3}, {"order": "spins opposed in all of the Mn–Mn pairs at 4.77 Å and all at 7.88 Å", "energy_meV_per_magnetic_atom": -0.9}, {"order": "spins opposed in all of the Mn–Mn pairs at 4.77 Å and none at 7.88 Å", "energy_meV_per_magnetic_atom": -0.8}, {"order": "parallel spins", "energy_meV_per_magnetic_atom": 0}]}, "ground_state": {"method": "r²SCAN+U", "program": "dft", "energy_above_hull_meV_per_atom": 0}, "notes_on_the_results": {"notes": ["By their coarse meshes of k-points, the list's energies can be several meV off.", "Spins are opposed in half of the Mn–Mn pairs at 4.77 Å and in all at 5.14 Å. The spins form alternating (1 1 −1) layers, 3.9 Å apart.", "This is the lowest state found from seven collinear starts. The list's distances and energies, per Mn, are from rougher runs with fewer k-points, on the structure relaxed from parallel spins. With the full k-points, and relaxed only where that promised a gain, this state lies 5.4 meV per Mn below parallel spins. Relaxing this order promised next to no gain, so its structure is the one to which the parallel start relaxed. The list leaves out further states, from −0.2 up."]}}